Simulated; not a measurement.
{"formula": "CuS", "space_group": "Cmcm", "property": "phonon spectrum", "method": {"name": "harmonic phonons by finite displacements in r²SCAN", "program": "The DFT code for the forces and phonopy 4.13 for the interpolation, with our own scripts for the force constants and sums", "known_error": "In our tests on crystals that r²SCAN makes metals without moments, the entropy at 298 K was typically 2% from the measured one and at worst 13% too low (13 crystals), the highest optical frequency at Γ, without any longitudinal shift, typically 4% and at worst 14% (14), and the zone's boundary wasn't tested."}, "notes": ["The force constants are from frozen waves at 12 distinct wavevectors, on a superlattice that is at least 15 Å across. The softest waves were calculated again with more k-points.", "The electrons are smeared by 0.15 eV, which weakens any anomaly that comes from the Fermi surface.", "The sums over the modes are given whether or not the crystal survives to each temperature, and leave out anharmonicity, thermal expansion and the electrons' part.", "The k-points can move a metal's low modes far: in our tests a denser mesh raised one by half in one metal, and made a large imaginary one real in another.", "An instability that the Fermi surface causes between the calculated wavevectors could be missed, as could a weak one to a uniform strain.", "The Debye temperature is that of a Debye spectrum with the same mean frequency, and can lie far from the usual one, which rests on the sound waves.", "The dispersion's lines are in the reciprocal axes of the conventional cell, and run from Γ up to the wave that doubles the primitive cell. A point with * is interpolated, which is least sure for the lowest branches, and can make a real mode imaginary.", "Wavevectors q are in the reciprocal axes of the conventional cell. After ≡ comes the shortest equivalent one.", "The remaining notes are on the crystal's structure and ground state.", "A real form can lie above another if it is made at high pressure or temperature. DFT can also misrank two forms, as r²SCAN puts rutile above anatase, and hcp Co above bcc."], "caution": "The crystal's structure or ground state is in some doubt; see the notes after the results.", "values": {"has_imaginary_modes": false, "highest_frequency_cm-1": 450, "optical_frequencies_at_gamma_cm-1": [17, 18, 21, 23, 26, 29, 35, 38, 64, 65, 66, 68, 108, 113, 146, 198, 213, 238, 238, 242, 242, 260, 261, 264, 265, 266, 278, 354, 354, 360, 360, 447, 450], "frequencies_at_zone_boundary_cm-1": {"q = (0, 0, 1/2)": [14, 14, 15, 15, 22, 22, 24, 24, 34, 34, 63, 63, 66, 66, 67, 67, 138, 138, 205, 205, 238, 238, 242, 242, 261, 261, 264, 264, 272, 272, 354, 354, 360, 360, 449, 449], "q = (1, 0, 0) ≡ (0, 1, 0)": [48, 49, 51, 53, 74, 78, 81, 87, 89, 100, 111, 115, 126, 131, 145, 151, 203, 203, 210, 210, 255, 258, 259, 259, 276, 276, 280, 283, 320, 325, 361, 364, 377, 377, 437, 438], "q = (1, 0, 1/2) ≡ (0, 1, 1/2)": [48, 48, 52, 52, 76, 76, 88, 88, 90, 90, 113, 113, 129, 129, 148, 148, 203, 203, 210, 210, 257, 257, 259, 259, 276, 276, 282, 282, 322, 322, 363, 363, 377, 377, 438, 438], "q = (1/2, 1/2, 0)": [50, 51, 54, 55, 74, 78, 80, 86, 87, 100, 109, 113, 130, 137, 145, 146, 199, 202, 209, 209, 254, 256, 258, 263, 276, 276, 285, 286, 323, 327, 358, 361, 382, 382, 437, 437], "q = (1/2, 1/2, 1/2)": [51, 51, 54, 54, 76, 76, 86, 86, 89, 89, 112, 112, 134, 134, 146, 146, 200, 200, 209, 209, 254, 254, 261, 261, 276, 276, 286, 286, 325, 325, 360, 360, 382, 382, 437, 437]}, "dispersion_cm-1": {"(ζ, 0, 0)": {"ζ = 0": [0, 0, 0, 17, 18, 21, 23, 26, 29, 35, 37, 64, 65, 66, 68, 108, 113, 146, 198, 213, 238, 238, 242, 242, 260, 261, 265, 265, 266, 278, 354, 355, 360, 360, 447, 450], "ζ = 1/2": [50, 50, 82, 88, 90, 91, 93, 98, 100, 102, 106, 112, 132, 137, 142, 143, 197, 197, 200, 202, 258, 258, 260, 263, 279, 279, 286, 287, 315, 317, 354, 354, 387, 388, 437, 437], "ζ = 1": [48, 49, 51, 53, 74, 78, 81, 87, 89, 100, 111, 115, 126, 131, 145, 151, 203, 203, 210, 210, 255, 258, 259, 259, 276, 276, 280, 283, 320, 325, 361, 364, 377, 377, 437, 438]}, "(0, ζ, 0)": {"ζ = 0": [0, 0, 0, 17, 18, 21, 23, 26, 29, 35, 37, 64, 65, 66, 68, 108, 113, 146, 198, 213, 238, 238, 242, 242, 260, 261, 265, 265, 266, 278, 354, 355, 360, 360, 447, 450], "ζ = 1/2": [37, 38, 38, 42, 56, 59, 61, 80, 82, 89, 97, 109, 109, 119, 122, 140, 147, 148, 195, 202, 248, 248, 251, 253, 261, 265, 268, 268, 292, 292, 356, 357, 360, 360, 441, 442], "ζ = 1": [48, 49, 51, 53, 74, 78, 81, 87, 89, 100, 111, 115, 126, 131, 145, 151, 203, 203, 210, 210, 255, 258, 259, 259, 276, 276, 280, 283, 320, 325, 361, 364, 377, 377, 437, 438]}, "(0, 0, ζ)": {"ζ = 0": [0, 0, 0, 17, 18, 21, 23, 26, 29, 35, 37, 64, 65, 66, 68, 108, 113, 146, 198, 213, 238, 238, 242, 242, 260, 261, 265, 265, 266, 278, 354, 355, 360, 360, 447, 450], "ζ = 1/4*": [9, 9, 15, 17, 21, 23, 25, 27, 29, 35, 41, 64, 65, 66, 68, 89, 127, 144, 200, 211, 238, 238, 242, 242, 260, 261, 264, 265, 268, 276, 354, 354, 360, 360, 448, 450], "ζ = 1/2": [14, 14, 15, 15, 22, 22, 24, 24, 34, 34, 63, 63, 66, 66, 67, 67, 138, 138, 205, 205, 238, 238, 242, 242, 261, 261, 264, 264, 272, 272, 354, 354, 360, 360, 449, 449]}}, "density_of_states": {"bin_width_cm-1": 25, "percent_of_modes": [0, 7, 8, 13, 8, 9, 1, 5, 4, 3, 14, 7, 4, 1, 8, 3, 0, 6]}, "mean_frequency_cm-1": 201, "mean_frequency_by_element_cm-1": {"Cu": 127, "S": 275}, "debye_temperature_of_the_mean_frequency_K": 385, "widest_gap_cm-1": 40, "branch_groups": [{"branches": 20, "range_cm-1": [0, 213], "kinetic_energy_percent": {"Cu": 80, "S": 20}}, {"branches": 10, "range_cm-1": [238, 327], "kinetic_energy_percent": {"S": 88, "Cu": 12}}, {"branches": 4, "range_cm-1": [347, 395], "kinetic_energy_percent": {"S": 79, "Cu": 21}}, {"branches": 2, "range_cm-1": [435, 450], "kinetic_energy_percent": {"S": 100}}], "zero_point_energy_meV_per_atom": 37.4, "vibrational_free_energy_meV_per_atom": {"50 K": 37, "100 K": 32, "200 K": 14, "298 K": -15, "600 K": -145, "1000 K": -376}, "vibrational_entropy_J_per_K_mol_atoms": {"50 K": 4.5, "100 K": 11.7, "200 K": 23.7, "298 K": 32.4, "600 K": 48.9, "1000 K": 61.4}, "isochoric_heat_capacity_J_per_K_mol_atoms": {"50 K": 7.3, "100 K": 13.9, "200 K": 20.4, "298 K": 22.6, "600 K": 24.3, "1000 K": 24.7}, "isochoric_specific_heat_at_298_K_J_per_g_K": 0.473, "mean_on_site_force_constant_N_per_m": {"Cu": 84, "S": 163}, "rms_displacement_along_one_axis_at_298_K_Å": {"Cu": 0.141, "S": 0.107}, "rms_displacement_along_one_axis_at_0_K_Å": {"Cu": 0.055, "S": 0.051}, "rms_displacement_by_axis_at_298_K_Å": {"Cu": {"a": 0.13, "b": 0.129, "c": 0.163}, "S": {"a": 0.114, "b": 0.113, "c": 0.091}}}, "measured": ["Measured on CuS (P63/mmc): heat capacity 47.8 J/(mol K) (298 K).", "Measured on CuS (covellite, P63/mmc): heat capacity 47.82 J/(mol K) (298 K).", "Measured on CuS (P63/mmc): heat capacity 47.8 J/(mol K) (298.15 K, evaluated compilation).", "Measured on CuS (hexagonal covellite, P63/mmc): highest zone-centre phonon 471 cm⁻¹ (film, Raman spectroscopy).", "Measured on CuS (hexagonal, P63/mmc): highest zone-centre phonon 474 cm⁻¹ (film, Raman spectroscopy).", "Measured on CuS (P63/mmc): highest zone-centre phonon 475 cm⁻¹ (film, Raman spectroscopy).", "Measured on CuS (covellite, P63/mmc): standard entropy 66.5 J/(mol K), or 33.2 J/(K·mol of atoms) (298.15 K).", "Measured on CuS (hexagonal, P63/mmc): standard entropy 66.5 J/(mol K), or 33.2 J/(K·mol of atoms) (298 K).", "Measured on CuS (covellite, P63/mmc): standard entropy 66.5 J/(mol K) (298.15 K)."], "structure": {"cell": {"a": 3.76, "b": 6.549, "c": 16.327}, "sites": [["Cu", "4c", 0, 0.1372, 0.25], ["Cu", "8f", 0, 0.1627, 0.6072], ["S", "4c", 0, 0.8055, 0.25], ["S", "8f", 0, 0.4967, 0.5644]], "relaxed_in": "r²SCAN", "starting_structure": "a measured one from the Crystallography Open Database"}, "ground_state": {"method": "r²SCAN", "program": "dft", "energy_above_hull_meV_per_atom": 8, "magnetic_order": "none"}, "notes_on_the_results": {"notes": ["The zone's boundary is listed only where a wave doubles the cell. The softest mode there has 67% of its kinetic energy on Cu and 33% on S, and moves the atoms mostly along b.", "The remaining notes are on the crystal's structure and ground state.", "The crystal lies 8 meV per atom above another structure of this formula, one from our own calculations in space group R-3m."]}, "run_times": {"this_property": ["r²SCAN single point, 115 runs: from 16 s (12 atoms, 480 k-points) to 6.2 min (48 atoms, 120 k-points) on 16 vCPUs, summing to 3.9 h.", "phonopy, phonon spectrum and thermal properties from given force constants (12 atoms): 2 s on 4 vCPUs (AMD EPYC).", "phonopy, phonon density of states from given force constants (12 atoms): 2 s on 4 vCPUs (AMD EPYC).", "phonopy, phonon dispersion from given force constants (12 atoms): 2 s on 4 vCPUs (AMD EPYC).", "Together these used 63 vCPU-hours."]}}